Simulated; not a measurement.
{"formula": "C14H20N2NaO2P", "space_group": "Cc", "property": "electric field gradients and quadrupole couplings", "method": {"name": "r²SCAN+rVV10", "program": "dft", "known_error": "In our tests on 74 crystals, 83 quadrupole couplings of various elements lay typically 10% from the measured ones, and within 25% four times in five, though small ones can be far off."}, "notes": ["The gradients are for atoms at rest. Vzz is the tensor's principal value of largest size. A coupling is the size of eQVzz/h, for the isotope's tabulated quadrupole moment Q (Stone, IAEA, INDC(NDS)-0833, 2021). A site's number counts its element's sites in the structure's order.", "Our tests had no ²H, and no ¹⁴N in a molecule. Where water or a CH₃, NH₃ or NH₄ group turns, a measured coupling is an average, and can be far smaller.", "The remaining notes are on the crystal's structure and ground state.", "The gap in r²SCAN+rVV10 is typically 20 to 30% too narrow, by our tests."], "caution": "Some of these results are doubtful; see the notes after them.", "structure": {"cell": {"a": 14.89, "b": 8.297, "c": 12.319, "beta": 95.03}, "sites": [["Na", "4a", 0.0089, 0.1687, -0.001], ["C", "4a", 0.0144, 0.3733, 0.3358], ["C", "4a", 0.0586, 0.4421, 0.5199], ["C", "4a", 0.0513, 0.297, 0.4436], ["C", "4a", 0.1833, 0.2361, 0.1635], ["C", "4a", 0.2354, 0.0766, 0.0235], ["C", "4a", 0.2291, 0.2971, 0.6991], ["C", "4a", 0.2266, 0.3535, 0.8065], ["C", "4a", 0.2668, 0.1456, 0.2086], ["C", "4a", 0.3147, 0.1156, 0.1055], ["C", "4a", 0.3012, 0.3315, 0.6395], ["C", "4a", 0.2963, 0.4447, 0.8563], ["C", "4a", 0.3724, 0.4257, 0.6873], ["C", "4a", 0.37, 0.4829, 0.7971], ["C", "4a", 0.449, -0.0045, 0.3747], ["P", "4a", 0.0098, 0.0789, 0.7311], ["O", "4a", 0.1615, 0.1743, 0.0542], ["O", "4a", 0.4923, 0.0575, 0.4754], ["N", "4a", 0.4484, 0.5297, 0.1405], ["N", "4a", 0.444, 0.4276, 0.3319], ["H", "4a", 0.0444, 0.4129, 0.6033], ["H", "4a", 0.0033, 0.2086, 0.4702], ["H", "4a", 0.0682, 0.435, 0.2973], ["H", "4a", 0.125, 0.4989, 0.5218], ["H", "4a", 0.1162, 0.2374, 0.4387], ["H", "4a", 0.1251, 0.216, 0.2098], ["H", "4a", 0.1733, 0.2251, 0.6637], ["H", "4a", 0.2164, 0.0507, 0.5282], ["H", "4a", 0.1691, 0.3236, 0.8511], ["H", "4a", 0.1964, 0.3657, 0.1586], ["H", "4a", 0.2466, 0.1061, 0.9394], ["H", "4a", 0.2484, 0.0308, 0.2443], ["H", "4a", 0.3035, 0.2867, 0.5569], ["H", "4a", 0.3066, 0.2161, 0.2699], ["H", "4a", 0.2951, 0.5142, 0.4398], ["H", "4a", 0.3489, 0.2253, 0.0816], ["H", "4a", 0.3637, 0.0177, 0.1136], ["H", "4a", 0.385, 0.062, 0.8903], ["H", "4a", 0.4356, 0.0974, 0.3198], ["H", "4a", 0.4818, 0.2131, 0.7785]], "relaxed_in": "r²SCAN+rVV10", "starting_structure": "a measured one from the Crystallography Open Database"}, "values": {"sites": {"Na": {"Vzz_1e21_V_per_m2": 1.4, "asymmetry": 0.16, "Vzz_axis": "at 51° to its shortest bond (to O)", "isotope": "23Na", "quadrupole_coupling_size_MHz": 3.53, "highest_NQR_line_MHz": 1.77}, "C1": {"Vzz_1e21_V_per_m2": 0.7, "asymmetry": 0.83}, "C2": {"Vzz_1e21_V_per_m2": 4.22, "asymmetry": 0.1}, "C3": {"Vzz_1e21_V_per_m2": 0.69, "asymmetry": 0.98}, "C4": {"Vzz_1e21_V_per_m2": 4.36, "asymmetry": 0.09}, "C5": {"Vzz_1e21_V_per_m2": 4.2, "asymmetry": 0.13}, "C6": {"Vzz_1e21_V_per_m2": 2.59, "asymmetry": 0.11}, "C7": {"Vzz_1e21_V_per_m2": 2.5, "asymmetry": 0.17}, "C8": {"Vzz_1e21_V_per_m2": 0.76, "asymmetry": 0.92}, "C9": {"Vzz_1e21_V_per_m2": 0.72, "asymmetry": 0.87}, "C10": {"Vzz_1e21_V_per_m2": 2.23, "asymmetry": 0.42}, "C11": {"Vzz_1e21_V_per_m2": 2.43, "asymmetry": 0.28}, "C12": {"Vzz_1e21_V_per_m2": -2.16, "asymmetry": 0.84}, "C13": {"Vzz_1e21_V_per_m2": -2.15, "asymmetry": 0.79}, "C14": {"Vzz_1e21_V_per_m2": 4.26, "asymmetry": 0.13}, "P": {"Vzz_1e21_V_per_m2": -12.0, "asymmetry": 0.23}, "O1": {"Vzz_1e21_V_per_m2": -19.0, "asymmetry": 0.92, "isotope": "17O", "quadrupole_coupling_size_MHz": 11.8, "highest_NQR_line_MHz": 3.15}, "O2": {"Vzz_1e21_V_per_m2": -18.9, "asymmetry": 0.92, "isotope": "17O", "quadrupole_coupling_size_MHz": 11.7, "highest_NQR_line_MHz": 3.14}, "N1": {"Vzz_1e21_V_per_m2": -6.39, "asymmetry": 0.11, "isotope": "14N", "quadrupole_coupling_size_MHz": 3.16, "highest_NQR_line_MHz": 2.45}, "N2": {"Vzz_1e21_V_per_m2": -6.47, "asymmetry": 0.08, "isotope": "14N", "quadrupole_coupling_size_MHz": 3.2, "highest_NQR_line_MHz": 2.46}, "H1": {"Vzz_1e21_V_per_m2": 2.69, "asymmetry": 0.06, "isotope": "2H", "quadrupole_coupling_size_MHz": 0.186, "highest_NQR_line_MHz": 0.142}, "H2": {"Vzz_1e21_V_per_m2": 2.7, "asymmetry": 0.0, "isotope": "2H", "quadrupole_coupling_size_MHz": 0.187, "highest_NQR_line_MHz": 0.14}, "H3": {"Vzz_1e21_V_per_m2": 2.72, "asymmetry": 0.01, "isotope": "2H", "quadrupole_coupling_size_MHz": 0.188, "highest_NQR_line_MHz": 0.141}, "H4": {"Vzz_1e21_V_per_m2": 2.67, "asymmetry": 0.06, "isotope": "2H", "quadrupole_coupling_size_MHz": 0.185, "highest_NQR_line_MHz": 0.141}, "H5": {"Vzz_1e21_V_per_m2": 2.82, "asymmetry": 0.0, "isotope": "2H", "quadrupole_coupling_size_MHz": 0.195, "highest_NQR_line_MHz": 0.146}, "H6": {"Vzz_1e21_V_per_m2": 2.71, "asymmetry": 0.07, "isotope": "2H", "quadrupole_coupling_size_MHz": 0.187, "highest_NQR_line_MHz": 0.144}, "H7": {"Vzz_1e21_V_per_m2": 2.88, "asymmetry": 0.06, "isotope": "2H", "quadrupole_coupling_size_MHz": 0.199, "highest_NQR_line_MHz": 0.153}, "H8": {"Vzz_1e21_V_per_m2": 2.69, "asymmetry": 0.06, "isotope": "2H", "quadrupole_coupling_size_MHz": 0.186, "highest_NQR_line_MHz": 0.142}, "H9": {"Vzz_1e21_V_per_m2": 2.89, "asymmetry": 0.06, "isotope": "2H", "quadrupole_coupling_size_MHz": 0.199, "highest_NQR_line_MHz": 0.152}, "H10": {"Vzz_1e21_V_per_m2": 2.63, "asymmetry": 0.06, "isotope": "2H", "quadrupole_coupling_size_MHz": 0.182, "highest_NQR_line_MHz": 0.139}, "H11": {"Vzz_1e21_V_per_m2": 2.7, "asymmetry": 0.07, "isotope": "2H", "quadrupole_coupling_size_MHz": 0.187, "highest_NQR_line_MHz": 0.143}, "H12": {"Vzz_1e21_V_per_m2": 2.72, "asymmetry": 0.01, "isotope": "2H", "quadrupole_coupling_size_MHz": 0.188, "highest_NQR_line_MHz": 0.141}, "H13": {"Vzz_1e21_V_per_m2": 2.89, "asymmetry": 0.07, "isotope": "2H", "quadrupole_coupling_size_MHz": 0.2, "highest_NQR_line_MHz": 0.153}, "H14": {"Vzz_1e21_V_per_m2": 2.79, "asymmetry": 0.01, "isotope": "2H", "quadrupole_coupling_size_MHz": 0.193, "highest_NQR_line_MHz": 0.145}, "H15": {"Vzz_1e21_V_per_m2": 2.88, "asymmetry": 0.06, "isotope": "2H", "quadrupole_coupling_size_MHz": 0.199, "highest_NQR_line_MHz": 0.152}, "H16": {"Vzz_1e21_V_per_m2": 2.69, "asymmetry": 0.01, "isotope": "2H", "quadrupole_coupling_size_MHz": 0.186, "highest_NQR_line_MHz": 0.14}, "H17": {"Vzz_1e21_V_per_m2": 2.78, "asymmetry": 0.01, "isotope": "2H", "quadrupole_coupling_size_MHz": 0.192, "highest_NQR_line_MHz": 0.145}, "H18": {"Vzz_1e21_V_per_m2": 2.65, "asymmetry": 0.06, "isotope": "2H", "quadrupole_coupling_size_MHz": 0.183, "highest_NQR_line_MHz": 0.14}, "H19": {"Vzz_1e21_V_per_m2": 2.71, "asymmetry": 0.06, "isotope": "2H", "quadrupole_coupling_size_MHz": 0.187, "highest_NQR_line_MHz": 0.143}, "H20": {"Vzz_1e21_V_per_m2": 2.78, "asymmetry": 0.0, "isotope": "2H", "quadrupole_coupling_size_MHz": 0.192, "highest_NQR_line_MHz": 0.144}}}, "ground_state": {"method": "r²SCAN+rVV10", "program": "dft", "energy_above_hull_meV_per_atom": 213, "magnetic_order": "none"}, "notes_on_the_results": {"notes": ["Where the asymmetry is near 1, Vzz's sign and axis say little.", "The remaining notes are on the crystal's structure and ground state.", "Its volume ends 8% smaller than in the measured structure from which it began. The calculation leaves out thermal and zero-point expansion."]}, "run_times": {"this_property": ["r²SCAN+rVV10 single point with electric field gradients (80 atoms, 64 k-points): 45 s on 16 vCPUs (AMD EPYC)."]}}